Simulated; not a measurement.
{"material": "amorphous SiO₂/largely crystalline HfO₂ with an oxide layer of 50% Al and 50% La", "family": "dipole layers between amorphous silica and largely crystalline hafnia", "design": {"dopant": "Al", "codopant": "La", "share": 50}, "added_cations_1e14_per_cm2": {"Al": 3.63, "La": 3.63}, "method": "Learned potentials made this structure. NEP89 quenched the two films, and PET-MAD relaxed them, and then, with every mass set to 25 u, melted the middle of the stack at 5000 K, held it at 3200 K for 4.5 ps, cooled it to 1400 K in 9 ps and then to 100 K, and relaxed it. r²SCAN at 500 eV (PAW, Γ point, dipole correction) then relaxed it for up to 12 steps, towards 0.12 eV/Å. Atoms tagged 0 stayed where the potentials put them, and those tagged 2 moved as one body. The undoped stacks' and crystalline oxides' values were calculated beforehand in the DFT code, with the same PAW files. A threshold shift is the vacuum step of a blank, which is the same stack with a layer of HfO₂, less this stack's.", "check_against_measurements": "This method missed its check: for six elements, differences between mean shifts were 0.32 V off, where 0.25 was allowed and predicting no change gives 0.44. That supports a large change's direction, and not its size. The other quantities are unchecked. Measured with Al alone, in other stacks: +40 mV for each 10¹⁴/cm² (Suarez-Segovia et al., IEEE Electron Device Letters), and +0.12 V for 0.56 nm of its oxide (Zheng et al., IEEE Transactions on Electron Devices, 2022).", "limits": "There is no silicon channel, gate metal or fixed charge, and the layer was put at the interface by hand. The potentials have no explicit long-range electrostatics. PET-MAD's energies favour large dipoles more than r²SCAN's do, so it probably exaggerates differences between layers. The slab's free faces can set its gap. The melt's height is fixed by an assumed volume for each oxide, which the added thickness mostly repeats.", "note": "This is one small glass. Its step scatters from glass to glass by 0.6 to 1.2 V, depending on the layer, so only the mean of many is a prediction. A state's shares are as the DFT code divides it among the atoms, and another division would give other shares.", "zero_of_the_shifts": "The blank only adds HfO₂ to HfO₂, which should shift nothing, yet its vacuum step lies 0.26 ± 0.05 V from that of the stack with no layer, for an unknown cause. So the zero of these shifts is unsure by about that much, and those from the blank were mostly more negative than the measured ones.", "threshold_shift_of_all_cells_V": {"mean": -0.405, "standard_error": 0.08, "cells": 128, "mean_from_the_stack_with_no_layer": -0.14}, "r2SCAN": {"vacuum_step_hafnia_less_silica_eV": -2.181, "slab_gap_eV": 3.385, "highest_filled_state_shares": {"O": 0.91, "Si": 0.01, "Hf": 0.01, "La": 0.05, "Al": 0.01}, "lowest_empty_state_shares": {"O": 0.39, "Si": 0.0, "Hf": 0.6, "La": 0.0, "Al": 0.0}, "threshold_shift_V": 0.812, "largest_force_left_eV_per_angstrom": 0.074, "dopants": {"Al": {"effective_coordination_number": 4.19, "oxygen_bond_angstrom": 1.813, "share_of_its_oxygens_on_Si": 0.06, "share_of_its_oxygens_on_Hf": 0.88}, "La": {"effective_coordination_number": 5.0, "oxygen_bond_angstrom": 2.422, "share_of_its_oxygens_on_Si": 0.5, "share_of_its_oxygens_on_Hf": 0.44}}, "Si_O_Si_bridges": 45, "oxygens_on_one_Si": 7, "O_O_bonds": 0}, "structure_from_the_learned_potentials": {"cell_angstrom": [10.5, 10.5, 29.0], "elements": "O O Si O O O O Si Si O O Si O O O Si O O Si Si Si O O Si O O O Si O O Si Si O O O O O Si Si O O O Si Si O O Si O O Si O O O O O O O O O Si O Si Si O O O O Si Si O O Si Hf O O O Hf Hf O O O Hf O Hf O Hf Hf O O Hf Hf O O O O Hf O O O O Hf Hf O Hf Hf O O O O O O O O O Hf Hf Hf Hf O O O O O Hf O O Hf O O O O Hf O O O Hf Hf O O O Hf O O O O O La O Al Al O La Al O O Al O La O O O La O O", "tags": "10001011101011000110110111110011001110110101000100010101111001010000100011221212111121222222212221121212211211221112122212211111111212221122122111111111111111111111", "positions_angstrom": [[10.097, 1.339, 11.727], [0.514, 7.755, 8.025], [7.578, 5.099, 6.064], [5.448, 2.96, 7.418], [0.125, 9.572, 10.632], [6.96, 9.418, 5.846], [9.007, 6.075, 12.3], [9.615, 2.651, 12.512], [2.528, 0.586, 9.482], [1.35, 4.02, 5.479], [0.332, 3.051, 13.546], [0.034, 3.964, 6.464], [1.096, 1.276, 9.698], [7.017, 9.502, 12.951], [3.249, 5.728, 5.71], [6.077, 6.374, 8.317], [7.47, 6.648, 5.49], [9.957, 6.034, 9.844], [9.99, 0.563, 10.226], [3.808, 7.034, 6.474], [5.537, 3.127, 10.961], [4.535, 3.742, 9.802], [5.039, 7.69, 5.645], [8.37, 9.165, 13.87], [1.143, 5.104, 11.66], [8.298, 0.177, 10.536], [4.851, 2.409, 12.2], [5.297, 6.067, 11.272], [6.71, 7.757, 7.75], [0.316, 5.029, 7.655], [6.895, 0.457, 9.827], [3.075, 10.386, 12.587], [4.504, 6.445, 7.848], [2.979, 3.756, 7.551], [8.165, 2.687, 13.299], [4.41, 9.439, 12.726], [9.476, 3.753, 11.29], [4.164, 3.02, 8.375], [9.954, 5.3, 11.303], [8.471, 0.021, 14.727], [4.05, 3.232, 5.227], [2.013, 6.202, 9.432], [5.555, 2.891, 5.811], [0.516, 8.928, 12.051], [9.461, 0.794, 8.658], [3.743, 1.508, 8.783], [9.966, 0.881, 7.128], [5.918, 9.797, 10.574], [0.534, 10.145, 6.816], [2.902, 4.169, 5.959], [2.411, 9.718, 8.555], [6.015, 6.343, 9.883], [6.595, 4.036, 5.299], [6.504, 2.035, 10.26], [0.008, 2.388, 6.851], [9.691, 8.784, 12.993], [5.983, 4.623, 11.695], [3.664, 5.997, 11.459], [1.409, 7.601, 11.67], [0.559, 6.25, 8.666], [9.084, 4.483, 5.898], [5.798, 9.01, 11.996], [1.488, 8.949, 7.469], [3.074, 0.314, 11.013], [8.576, 0.774, 6.318], [6.12, 1.372, 5.636], [6.996, 5.216, 7.599], [7.029, 0.372, 6.572], [2.099, 6.294, 11.044], [2.605, 8.134, 6.583], [6.599, 0.377, 8.197], [6.583, 7.89, 6.126], [9.736, 0.55, 19.516], [5.495, 8.974, 20.167], [6.518, 5.565, 23.765], [1.599, 0.317, 21.959], [4.248, 3.812, 19.497], [2.71, 9.064, 22.241], [6.168, 10.493, 18.338], [9.376, 3.815, 21.761], [7.268, 5.825, 16.205], [1.84, 5.898, 18.325], [8.204, 5.566, 20.091], [9.528, 3.686, 19.693], [4.076, 2.067, 23.729], [6.097, 7.532, 15.949], [0.124, 0.313, 23.346], [4.129, 0.317, 21.765], [9.324, 2.066, 23.721], [2.713, 2.066, 22.25], [7.96, 5.564, 22.237], [9.323, 5.569, 23.717], [6.52, 9.06, 23.766], [3.138, 2.062, 20.099], [1.267, 2.065, 23.773], [5.375, 0.311, 23.35], [4.126, 3.814, 21.766], [3.546, 10.321, 17.888], [10.498, 8.492, 15.906], [6.845, 3.812, 21.958], [4.426, 7.298, 19.706], [5.373, 7.312, 23.344], [9.72, 5.159, 14.836], [5.374, 3.813, 23.351], [7.962, 2.064, 22.243], [3.004, 5.61, 20.119], [2.93, 9.194, 20.145], [1.596, 3.815, 21.96], [5.509, 5.59, 19.59], [8.802, 6.837, 17.924], [9.374, 7.313, 21.754], [6.846, 0.313, 21.956], [7.899, 7.826, 14.778], [3.156, 4.347, 17.842], [6.971, 2.066, 18.087], [0.121, 3.814, 23.349], [9.665, 6.803, 16.074], [2.71, 5.566, 22.243], [1.266, 5.567, 23.767], [9.378, 0.318, 21.758], [0.254, 5.311, 19.505], [4.124, 7.312, 21.759], [6.519, 2.061, 23.77], [4.34, 0.403, 19.731], [5.779, 1.528, 16.419], [0.807, 5.621, 16.653], [4.288, 4.386, 15.964], [5.519, 2.142, 19.496], [6.244, 7.639, 18.019], [0.702, 10.223, 18.42], [0.256, 2.206, 19.63], [0.121, 7.314, 23.341], [8.404, 8.987, 19.871], [1.593, 7.315, 21.949], [4.076, 9.062, 23.716], [7.96, 9.063, 22.235], [7.095, 5.447, 18.222], [0.272, 2.624, 16.268], [6.844, 7.314, 21.948], [1.268, 9.061, 23.766], [9.657, 7.107, 19.683], [9.325, 9.065, 23.711], [4.074, 5.567, 23.721], [5.684, 3.946, 17.671], [4.629, 6.287, 15.624], [0.863, 7.713, 18.92], [7.667, 5.021, 13.811], [8.676, 0.863, 17.841], [6.832, 9.025, 19.04], [0.602, 4.058, 15.349], [3.212, 1.072, 13.674], [6.214, 1.434, 14.054], [5.032, 10.5, 16.906], [1.624, 9.732, 12.941], [3.174, 7.521, 18.13], [2.079, 9.073, 18.574], [2.5, 4.083, 14.955], [2.597, 3.111, 12.848], [5.532, 3.649, 14.646], [5.395, 9.358, 15.687], [8.158, 2.038, 20.102], [10.416, 0.486, 16.092], [5.81, 7.351, 12.139], [8.239, 3.752, 18.107]]}, "structure_after_r2SCAN": {"cell_angstrom": [10.5, 10.5, 29.0], "elements": "O O Si O O O O Si Si O O Si O O O Si O O Si Si Si O O Si O O O Si O O Si Si O O O O O Si Si O O O Si Si O O Si O O Si O O O O O O O O O Si O Si Si O O O O Si Si O O Si Hf O O O Hf Hf O O O Hf O Hf O Hf Hf O O Hf Hf O O O O Hf O O O O Hf Hf O Hf Hf O O O O O O O O O Hf Hf Hf Hf O O O O O Hf O O Hf O O O O Hf O O O Hf Hf O O O Hf O O O O O La O Al Al O La Al O O Al O La O O O La O O", "tags": "10001011101011000110110111110011001110110101000100010101111001010000100011221212111121222222212221121212211211221112122212211111111212221122122111111111111111111111", "positions_angstrom": [[10.106, 1.29, 11.692], [0.514, 7.755, 8.025], [7.578, 5.099, 6.064], [5.448, 2.96, 7.418], [0.204, 9.552, 10.563], [6.96, 9.418, 5.846], [9.038, 6.103, 12.272], [9.724, 2.615, 12.491], [2.535, 0.584, 9.469], [1.35, 4.02, 5.479], [0.485, 2.962, 13.482], [0.034, 3.964, 6.464], [1.106, 1.281, 9.674], [7.073, 9.45, 12.879], [3.249, 5.728, 5.71], [6.077, 6.374, 8.317], [7.47, 6.648, 5.49], [9.973, 6.029, 9.846], [10.015, 0.526, 10.199], [3.808, 7.034, 6.474], [5.629, 3.088, 10.908], [4.576, 3.714, 9.802], [5.039, 7.69, 5.645], [8.45, 9.121, 13.76], [1.172, 5.126, 11.659], [8.336, 0.084, 10.516], [4.964, 2.315, 12.122], [5.336, 6.027, 11.261], [6.71, 7.757, 7.75], [0.316, 5.029, 7.655], [6.946, 0.423, 9.807], [3.126, 10.378, 12.56], [4.504, 6.445, 7.848], [2.979, 3.756, 7.551], [8.297, 2.638, 13.312], [4.44, 9.406, 12.683], [9.532, 3.755, 11.32], [4.164, 3.02, 8.375], [9.996, 5.306, 11.305], [8.573, -0.023, 14.609], [4.05, 3.232, 5.227], [2.028, 6.182, 9.41], [5.555, 2.891, 5.811], [0.597, 8.924, 11.984], [9.461, 0.794, 8.658], [3.743, 1.508, 8.783], [9.966, 0.881, 7.128], [5.933, 9.786, 10.546], [0.534, 10.145, 6.816], [2.902, 4.169, 5.959], [2.411, 9.718, 8.555], [6.045, 6.327, 9.879], [6.595, 4.036, 5.299], [6.632, 2.033, 10.213], [0.008, 2.388, 6.851], [9.757, 8.743, 12.883], [6.037, 4.583, 11.662], [3.704, 5.928, 11.43], [1.532, 7.623, 11.633], [0.559, 6.25, 8.666], [9.084, 4.483, 5.898], [5.826, 8.974, 11.949], [1.488, 8.949, 7.469], [3.095, 0.323, 10.996], [8.576, 0.774, 6.318], [6.12, 1.372, 5.636], [6.996, 5.216, 7.599], [7.029, 0.372, 6.572], [2.147, 6.28, 11.016], [2.605, 8.134, 6.583], [6.599, 0.377, 8.197], [6.583, 7.89, 6.126], [9.954, 0.51, 19.333], [5.709, 8.946, 20.028], [6.739, 5.529, 23.59], [1.82, 0.281, 21.784], [4.454, 3.782, 19.326], [2.931, 9.028, 22.066], [6.375, 10.456, 18.189], [9.596, 3.78, 21.586], [7.433, 5.798, 16.076], [2.03, 5.866, 18.166], [8.412, 5.524, 19.928], [9.741, 3.646, 19.515], [4.296, 2.031, 23.554], [6.24, 7.501, 15.815], [0.344, 0.278, 23.171], [4.35, 0.282, 21.59], [9.545, 2.031, 23.546], [2.934, 2.031, 22.075], [8.18, 5.528, 22.062], [9.543, 5.534, 23.542], [6.74, 9.024, 23.591], [3.354, 2.029, 19.932], [1.487, 2.029, 23.598], [5.595, 0.276, 23.175], [4.347, 3.778, 21.591], [3.754, 10.282, 17.738], [10.628, 8.436, 15.724], [7.066, 3.777, 21.783], [4.63, 7.28, 19.527], [5.594, 7.276, 23.168], [9.869, 5.08, 14.704], [5.594, 3.777, 23.176], [8.182, 2.028, 22.068], [3.208, 5.588, 19.947], [3.14, 9.144, 19.972], [1.817, 3.779, 21.785], [5.707, 5.562, 19.448], [8.974, 6.821, 17.772], [9.594, 7.278, 21.579], [7.067, 0.278, 21.781], [8.018, 7.784, 14.669], [3.325, 4.297, 17.7], [7.183, 2.034, 17.939], [0.342, 3.779, 23.174], [9.815, 6.751, 15.907], [2.93, 5.531, 22.068], [1.486, 5.532, 23.592], [9.598, 0.283, 21.583], [0.456, 5.28, 19.345], [4.345, 7.276, 21.584], [6.739, 2.025, 23.594], [4.557, 0.377, 19.564], [5.962, 1.504, 16.298], [0.958, 5.579, 16.523], [4.433, 4.346, 15.833], [5.735, 2.108, 19.352], [6.407, 7.607, 17.884], [0.91, 10.18, 18.242], [0.461, 2.167, 19.489], [0.342, 7.278, 23.166], [8.603, 8.952, 19.714], [1.813, 7.279, 21.774], [4.297, 9.027, 23.541], [8.18, 9.028, 22.06], [7.282, 5.408, 18.078], [0.435, 2.586, 16.182], [7.064, 7.278, 21.773], [1.488, 9.026, 23.591], [9.857, 7.074, 19.506], [9.546, 9.03, 23.536], [4.295, 5.532, 23.546], [5.86, 3.916, 17.537], [4.802, 6.233, 15.468], [1.07, 7.685, 18.778], [7.746, 4.948, 13.737], [8.884, 0.82, 17.682], [7.029, 8.987, 18.889], [0.745, 4.006, 15.24], [3.293, 1.058, 13.643], [6.356, 1.347, 13.936], [5.235, 10.468, 16.764], [1.658, 9.751, 12.914], [3.373, 7.488, 17.944], [2.289, 9.036, 18.399], [2.633, 4.069, 14.851], [2.746, 3.106, 12.755], [5.633, 3.588, 14.516], [5.597, 9.338, 15.54], [8.368, 2.007, 19.93], [10.595, 0.448, 15.872], [5.826, 7.318, 12.126], [8.437, 3.723, 17.937]]}, "run_times": ["melt and quench of 2 cells with the learned potential PET-MAD, 64 runs (164 atoms): 2,289 to 4,539 s each on 4 vCPUs (AMD EPYC, Intel Xeon).", "r²SCAN relaxation, 128 runs (164 atoms): 127 to 995 s each on 16 vCPUs (AMD EPYC, Intel Xeon).", "HSE06 single point, 4 runs (164 atoms): 463 to 758 s each on 16 vCPUs (AMD EPYC)."]}